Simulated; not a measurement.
{"formula": "KDyMnSe3", "space_group": "Cmcm", "property": "Bader charges", "method": {"name": "r²SCAN+rVV10, with Bader's analysis of the density", "program": "our DFT code", "known_error": "In our tests on ten compounds of lanthanides with 4f in the core, our DFT code's charge on the lanthanide was 0.03 to 0.08 e higher than VASP's, and no other element's differed by more."}, "notes": ["A Bader charge is not an oxidation state: in a salt it's usually smaller, and in an alloy it also counts how the atoms share the space.", "Our own script averages the atoms' charges, and gives any maximum of the density on a bond between two like atoms of a non-metal or metalloid to those atoms.", "The remaining notes are on the crystal's structure and ground state.", "Dy is calculated as trivalent, with its 4f electrons held in the core, so their moment and levels are left out. Its PAW file is pslibrary's, regenerated with an added f projector that was set by agreement with VASP.", "Without a U, the gap in r²SCAN+rVV10 of a compound with moments on an open d shell can be several times too narrow.", "r²SCAN+rVV10 can choose the wrong magnetic order, or give one to a crystal that really has none."], "values": {"mean_charges_e": {"K": 0.83, "Dy": 1.87, "Mn": 1.01, "Se": -1.24}, "mean_basin_volumes_Å3": {"K": 21.7, "Dy": 16.3, "Mn": 14.0, "Se": 37.0}}, "structure": {"cell": {"a": 4.133, "b": 14.423, "c": 10.928}, "sites": [["K", "4c", 0, 0.2555, 0.25], ["Dy", "4a", 0, 0, 0], ["Mn", "4c", 0, 0.5375, 0.25], ["Se", "4c", 0, 0.9346, 0.25], ["Se", "8f", 0, 0.3702, 0.5597]], "relaxed_in": "r²SCAN+rVV10", "starting_structure": "a calculated one from the Alexandria database"}, "ground_state": {"method": "r²SCAN+rVV10", "program": "our DFT code", "energy_above_hull_meV_per_atom": 22, "magnetic_order_without_4f_moments": "antiferromagnetic"}, "run_times": {"this_property": ["Our DFT code, r²SCAN+rVV10 single point with Bader charges (24 atoms, 60 k-points, spin-polarised): 30 s on 16 vCPUs (AMD EPYC)."]}}